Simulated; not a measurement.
{"step": "H in the O vacancy → the vacancy + H on a nearby anion, in a cell of charge +1", "site": "a vacancy of O", "place": "1.2 Å into the amorphous Al₂O₃ from interface 1, amorphous InGaZnO₄ under amorphous Al₂O₃", "stack": "amorphous Al₂O₃ on amorphous InGaZnO₄", "series": ["the reactions of one O vacancy (at O101, a vacancy of O) in a stack of amorphous Al₂O₃ on amorphous InGaZnO₄, by the reagent", "the step H in the O vacancy → the vacancy + H on a nearby anion, in a cell of charge +1, at the O vacancy of amorphous Al₂O₃ in a stack of amorphous Al₂O₃ on amorphous InGaZnO₄, by its depth at interface 1, amorphous InGaZnO₄ under amorphous Al₂O₃", "H in the O vacancy → the vacancy + H on a nearby anion, in a cell of charge +1, at the vacancy that O101 leaves in a stack of amorphous Al₂O₃ on amorphous InGa₃Zn₂O₈, and in stacks made from the same glass, by the channel's share of In among In and Ga"], "model": "The clean cell has 270 atoms and is 11.0 × 11.0 Å in the plane. It repeats 14 Å of amorphous InGaZnO₄ and 11 Å of amorphous Al₂O₃, with no vacuum. The periodic stack has 14 Å of amorphous InGaZnO₄ and 11 Å of amorphous Al₂O₃, with two abrupt interfaces and no hydrogen. Both glasses were melted and quenched together, with walls to keep their cations from mixing, on the learned potential NEP89, and then annealed on the learned potential PET-MAD, while a restraint kept the layers from polarising along the normal. This one was chosen from 8 that r²SCAN relaxed, by their energies, gaps, built-in fields and odd coordinations. r²SCAN aged it by keeping whichever of 630 local disturbances lowered it, and relaxed its atoms and its period at a fixed area. The disorder of so small a cell leaves a built-in field of about 0.4 V/nm in the amorphous InGaZnO₄, in r²SCAN. It is one model of many possible local structures.", "method": "Plane-wave PAW DFT in our DFT code, with waves that fade out about a cutoff of 510 eV and end at 561, the one k-point (¼, ¼, ¼) and 0.01 eV of Gaussian smearing. A model of springs sketched routes for this step, with its possible partners and the sides from which they meet. A learned potential followed those, and proposed 4 routes. The meta-GGA r²SCAN took a single point at each one's top, and relaxed the ends of each, with all atoms free in a fixed lattice. It ran a climbing-image nudged elastic band of five inner images on 1 of them. The screened hybrid HSE06 then relaxed that route's ends and band again. The values in the double range-separated hybrid HISS are single points on HSE06's structures. A charge's periodic images are removed by this study's own solution of Komsa and Pasquarello's model for layered dielectrics. A band edge is the bulk's in the same functional, lined up by the potential in its layer. Every functional's start, top and end were solved with a search for lower electronic states. This is one step at one site of one model, and another mechanism can be lower. The energies have no vibrations, tunnelling or temperature.", "known_errors": "Against 10 measured activation energies of H₂'s reaction with dangling bonds and of the H's loss, with zero-point terms, HSE06 was 0.35 eV off on average (16% of their size). That missed our marks, but beat predicting no change between like cases. The others' mean misses were: HISS 0.36 eV (17%), r²SCAN 0.39 eV (18%). At the Si and Ge of a channel, its barriers counted from H₂ in the gas were on average 0.33 eV too low (21%), and its energies to free an H atom 0.48 eV too high (18%). Some of the measured barriers count from H₂ dissolved in the oxide, which could move that first error by 0.1 eV (6%) either way. Those are all in Si, SiGe, SiC or SiO₂, and no other material's, passivant's or step's energy was checked. In 162 cases drawn at random, a wider search from another seed found a top over 0.1 eV lower in r²SCAN for 11, by up to 1.05 eV (65% of its barrier). In 124 cases, VASP's r²SCAN barrier on the same structures differed by 0.01 eV on average (0.9%).", "notes": ["In r²SCAN another route's start, with the reactants placed otherwise, lies 0.28 eV under this one's, so the barrier from there is that much higher.", "In r²SCAN another route's end, with the products placed otherwise, lies 0.52 eV under this one's, so the barrier from there is that much higher.", "The two paths differ in whether Al179–O216 changes, so some of the functionals' spread may come from that."], "conventions": "The reaction energy is the end's less the start's. Each is this route's own local minimum, with the reactants or the products side by side, and their lowest form can lie well under it. Atoms keep their numbers in the clean stack, but for added ones and the site's own H, which follow those, and z runs across the layers. Each near atom is given in one periodic image, so a bond may cross the cell's edge. An IAO charge is an atom's charge in our DFT code's intrinsic atomic orbitals. This thin cell's gap is wider than the bulk's, so it can hold a carrier on atoms that it would leave in a thick layer.", "bonds_in_HSE06": {"broken": ["Ga11–H271", "O137–Al184", "Al178–H271"], "formed": ["Ga11–Al178", "O137–H271"]}, "barrier_eV": {"HSE06": 1.87, "HISS": 2.14, "r²SCAN": 1.82}, "reverse_barrier_eV": {"HSE06": 0.94, "HISS": 1.09, "r²SCAN": 0.81}, "reaction_energy_eV": {"HSE06": 0.93, "HISS": 1.04, "r²SCAN": 1.01}, "agreement_of_the_functionals": {"spread_of_the_barrier": "0.32 eV, or 17% of HSE06's barrier", "all_give_the_reaction_energy_one_sign": true}, "paths": {"HSE06": {"distance_along_it_angstrom": [0.0, 0.48, 1.05, 1.58, 2.0, 2.46, 2.88], "uncorrected_energy_eV": [0.0, 0.08, 0.83, 1.86, 1.23, 0.95, 0.9], "lengths_angstrom": {"Ga11–Al178": [2.78, 2.75, 2.66, 2.55, 2.45, 2.44, 2.44], "Ga11–H271": [1.71, 1.74, 2.08, 2.4, 2.7, 3.08, 3.31], "O137–Al184": [1.93, 1.94, 2.05, 2.26, 2.39, 2.42, 2.45], "O137–H271": [2.85, 2.63, 2.03, 1.39, 1.0, 0.97, 0.97], "Al164–H271": [2.57, 2.43, 2.21, 2.07, 2.1, 2.24, 2.31], "Al178–H271": [1.66, 1.66, 1.71, 1.95, 2.22, 2.41, 2.5]}}, "r²SCAN": {"distance_along_it_angstrom": [0.0, 0.56, 1.11, 1.65, 2.02, 2.52, 2.92], "uncorrected_energy_eV": [0.0, 0.1, 0.82, 1.8, 1.3, 1.02, 0.98], "lengths_angstrom": {"Ga11–Al178": [2.77, 2.72, 2.64, 2.53, 2.45, 2.43, 2.44], "Ga11–H271": [1.7, 1.74, 2.09, 2.44, 2.71, 3.11, 3.33], "O137–Al184": [1.94, 1.95, 2.01, 2.18, 2.3, 2.34, 2.37], "O137–H271": [2.85, 2.61, 2.04, 1.38, 1.02, 0.98, 0.97], "Al164–H271": [2.57, 2.4, 2.18, 2.06, 2.09, 2.25, 2.32], "Al178–H271": [1.67, 1.67, 1.73, 1.98, 2.22, 2.45, 2.52], "Al179–O216": [2.66, 2.45, 2.37, 2.33, 2.3, 2.21, 2.19]}}}, "hydrogen's_vibrations_in_r²SCAN": {"moving_atoms_with_all_others_held": ["H271"], "harmonic_modes_per_cm": {"start": [708, 1257, 1758], "top": ["1261i", 921, 1344], "end": [582, 925, 3512]}, "zero_point_energy_to_add_eV": {"barrier": {"H": -0.09, "D": -0.064}, "reverse_barrier": {"H": -0.171, "D": -0.121}, "reaction_energy": {"H": 0.08, "D": 0.057}}}, "rates": {"about": "Estimates as (kT/h) exp(−barrier/kT), with any zero-point term above, and with no entropy or tunnelling. They are for atoms that already lie as at that end, so the supply of a reactant isn't in them. A barrier under 0.15 eV has none, nor has a path with no top between its ends, or an end that is held or that lies over a dip. The isotope ratio is from the harmonic partition functions of the modes above. An error of 0.1 eV is a factor of 18 at 125 °C, and of 6 at 400 °C.", "forward at 125 °C": {"log10_per_second": {"HSE06": -9.6, "HISS": -13.0, "r²SCAN": -9.0}, "spread_in_decades": 4.0, "rate_over_that_with_D_for_every_moving_H": 2.3}, "forward at 400 °C": {"log10_per_second": {"HSE06": -0.2, "HISS": -2.2, "r²SCAN": 0.2}, "spread_in_decades": 2.4, "rate_over_that_with_D_for_every_moving_H": 1.7}, "reverse at 125 °C": {"log10_per_second": {"HSE06": 3.2, "HISS": 1.3, "r²SCAN": 4.8}, "spread_in_decades": 3.5, "rate_over_that_with_D_for_every_moving_H": 4.7}, "reverse at 400 °C": {"log10_per_second": {"HSE06": 7.4, "HISS": 6.3, "r²SCAN": 8.4}, "spread_in_decades": 2.1, "rate_over_that_with_D_for_every_moving_H": 2.7}}, "electrons_in_HSE06": {"gap of amorphous InGaZnO₄, eV": 2.62, "start": {"iao_charges": {"H271": -0.21, "Al178": 1.26, "Al164": 1.37, "Ga11": 1.04, "O137": -0.88}}, "top": {"iao_charges": {"H271": 0.15, "Al178": 1.03, "Al164": 1.35, "Ga11": 0.85, "O137": -0.8}, "localised orbitals over the valence edge of amorphous InGaZnO₄": [{"eV": 0.73, "spin": "both", "filling": 1.0, "largest_shares": {"H271": 0.22, "O137": 0.18, "Ga11": 0.14, "Al178": 0.11}}, {"eV": 5.35, "spin": "both", "filling": 0.0, "largest_shares": {"Ga11": 0.09, "H271": 0.09, "O137": 0.04, "In39": 0.04}}]}, "end": {"iao_charges": {"H271": 0.38, "Al178": 0.96, "Al164": 1.33, "Ga11": 0.69, "O137": -0.73}, "localised orbitals over the valence edge of amorphous InGaZnO₄": [{"eV": 1.19, "spin": "both", "filling": 1.0, "largest_shares": {"Ga11": 0.28, "Al178": 0.21, "O216": 0.08, "O106": 0.06}}]}}, "ends_in_HSE06": {"start": [{"atom": "H271", "bonds_angstrom": {"Al178": 1.661, "Ga11": 1.708}, "bond_angles_degrees": [111.3]}, {"atom": "Al178", "bonds_angstrom": {"H271": 1.661, "O262": 1.734, "O264": 1.736, "O122": 1.742}, "bond_angles_degrees": [94.8, 107.5, 109.5, 111.5, 116.1, 116.2]}, {"atom": "Al164", "bonds_angstrom": {"O240": 1.73, "O215": 1.767, "O137": 1.784, "O216": 1.87}, "bond_angles_degrees": [92.2, 94.6, 101.8, 105.6, 124.0, 142.4]}, {"atom": "Ga11", "bonds_angstrom": {"H271": 1.708, "O193": 1.785, "O216": 1.818, "O106": 1.836}, "bond_angles_degrees": [86.5, 95.9, 108.4, 113.5, 121.4, 125.1]}, {"atom": "O137", "bonds_angstrom": {"Al164": 1.784, "Al145": 1.869, "Al184": 1.933}, "bond_angles_degrees": [96.4, 119.5, 140.8]}], "end": [{"atom": "H271", "bonds_angstrom": {"O137": 0.967}}, {"atom": "Al178", "bonds_angstrom": {"O264": 1.752, "O262": 1.785, "O122": 1.793, "Ga11": 2.443}, "bond_angles_degrees": [80.0, 102.9, 103.4, 112.1, 114.0, 142.8]}, {"atom": "Al164", "bonds_angstrom": {"O240": 1.724, "O215": 1.755, "O216": 1.82, "O137": 1.874}, "bond_angles_degrees": [94.3, 95.6, 101.4, 104.6, 125.0, 139.5]}, {"atom": "Ga11", "bonds_angstrom": {"O193": 1.854, "O216": 1.889, "O106": 1.927, "Al178": 2.443}, "bond_angles_degrees": [89.0, 93.1, 110.7, 113.1, 116.2, 126.2]}, {"atom": "O137", "bonds_angstrom": {"H271": 0.967, "Al164": 1.874, "Al145": 2.016}, "bond_angles_degrees": [94.8, 103.9, 145.6]}]}, "near_atoms_in_HSE06_angstrom": {"start": {"H271": [0.18, -0.28, -1.09], "O137": [-0.75, 0.73, 1.4], "Al178": [1.21, -1.53, -0.7], "Al164": [-0.61, 1.89, 0.05], "Ga11": [0.73, 0.56, -2.47], "O262": [0.42, -2.5, 0.5], "O216": [0.08, 2.06, -1.68], "O199": [1.36, -0.69, 2.33], "O122": [2.72, -0.94, -0.06], "O61": [-2.93, -0.19, -0.04], "Al145": [0.02, 0.34, 3.06], "Al184": [-2.46, -0.12, 1.75], "Al183": [2.77, -0.06, 1.48], "O240": [-2.23, 2.27, -0.41], "O215": [0.54, 3.06, 0.7], "O264": [1.26, -2.18, -2.3], "Al147": [-0.96, -2.89, 1.54], "O106": [2.5, 0.97, -2.24], "O211": [-1.71, -0.28, 3.43], "O193": [0.13, -0.13, -4.01], "O221": [-3.61, 1.35, 1.78], "Zn47": [-0.94, 3.46, -2.67], "Al192": [0.63, 4.57, -0.34], "O226": [-1.06, 4.48, -0.88], "Al153": [-2.84, 3.9, -0.14]}, "top, those over 0.1 Å from the start": {"H271": [0.0, 0.0, 0.0], "O137": [-0.56, 0.6, 1.12], "Al178": [1.16, -1.44, -0.62], "Al164": [-0.58, 1.99, -0.05], "Ga11": [0.68, 0.46, -2.25], "O216": [0.16, 2.15, -1.72], "O122": [2.78, -1.02, -0.03], "Al145": [0.1, 0.3, 2.99], "Al184": [-2.57, -0.23, 1.73], "O211": [-1.61, -0.28, 3.28], "O193": [0.13, -0.1, -3.9]}, "end, those over 0.1 Å from the start": {"H271": [-0.14, -0.07, 0.87], "O137": [-0.53, 0.73, 1.26], "Al178": [1.15, -1.43, -0.78], "Al164": [-0.5, 1.98, -0.14], "Ga11": [0.72, 0.44, -2.29], "O216": [0.26, 2.2, -1.78], "Al145": [0.08, 0.32, 3.14], "Al184": [-2.7, -0.28, 1.84], "O106": [2.57, 0.97, -2.32], "O211": [-1.65, -0.29, 3.33], "Zn47": [-0.86, 3.5, -2.77]}}, "run_times": ["r²SCAN relaxation in our DFT code (270 atoms): 71 s on 16 vCPUs (AMD EPYC).", "r²SCAN single point with a search for lower states in our DFT code, 4 runs (270 atoms): 126 to 135 s each on 16 vCPUs (AMD EPYC).", "sketches of the reaction's routes from a model of springs: 5 s on 2 vCPUs (AMD EPYC).", "searches for saddles and their ends with a learned potential, and not DFT (270 atoms): 63 s on one shared H100.", "r²SCAN single point in our DFT code, 4 runs (270 atoms): 37 to 87 s each on 16 vCPUs (AMD EPYC, Intel Xeon).", "r²SCAN relaxation of a reaction's end in our DFT code, 8 runs (270 atoms): 75 to 162 s each on 16 vCPUs (AMD EPYC).", "r²SCAN elastic band in our DFT code (270 atoms): 681 s on 16 vCPUs (AMD EPYC).", "HSE06 relaxation in our DFT code (270 atoms): 19 s on one H200.", "HSE06 single point with a search for lower states in our DFT code, 3 runs (270 atoms): 35 to 40 s each on one H200.", "HSE06 relaxation of a reaction's end in our DFT code, 2 runs (270 atoms): 17 to 20 s each on one H200.", "HSE06 elastic band in our DFT code (270 atoms): 90 s on one H100.", "HSE06 single point with a search for lower states in our DFT code (270 atoms): 43 s on one H100.", "HISS single point with a search for lower states in our DFT code, 3 runs (270 atoms): 63 to 67 s each on one H100.", "HISS single point with a search for lower states in our DFT code (270 atoms): 64 s on one H200.", "r²SCAN displacements of hydrogen in our DFT code, 3 runs (270 atoms): 152 to 166 s each on 16 vCPUs (AMD EPYC)."]}